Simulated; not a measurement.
{"material": "amorphous C₅₃B₂₈Si₁₉ at 2.455 g/cm³", "family": "covalent amorphous films", "design": {"base": "C", "second": "Si", "second_percent": 19, "third": "B", "third_percent": 28, "fourth": null, "fourth_percent": 0, "packing": 89}, "nominal_atomic_percent": {"B": 28.0, "C": 53.0, "Si": 19.0}, "method": "One cell of this glass, which learned potentials quenched from the melt and DFT then relaxed. One cell's values scatter about the glass's. Springs hindered gas molecules from forming while it was hot, and where there is Si they also hinder any O from bonding to C or H. The density is an input. So fast a quench leaves far more dangling bonds than a real film has, and the composition may really crystallise or unmix. VASP then calculated the cells in r²SCAN+rVV10 at one k-point, without spin. A cell counts as relaxed if no force is over 0.15 eV/Å. A learned potential proposes how the ions follow a strain or a field, and directions in which it slides are pinned. That can leave one cell's modulus a fifth too high. The moduli are Voigt's averages, an upper bound. Neighbours are counted within 0.4 Å of the sum of their covalent radii but not across four-membered rings, and their means are over the atoms other than hydrogen. The mean bond length averages each kind of bond's median, and leaves out bonds to hydrogen. The formation energy is from the elements' crystals and molecules, whose runs had their own cutoff and k-meshes, with no correction. The electrons' responses are plain r²SCAN's. The spectrum is of independent electrons on a finer mesh, with the empty bands raised by HSE06's shift. The index is at 633 nm, from ε∞ in a finite field, with that spectrum's dispersion. A defect's absorption can pull a cell's index below √ε∞.", "check_against_measurements": {"summary": "Against measurements on deposited films, at their measured densities, this method's mean error, and its root-mean-square error in a change, were: Young's modulus 15% high and 31% (9 cases, and 4 with no value); index 31% high and 76% (10 cases, and 7 with no value); dielectric constant κ 4% low and 23% (13 cases, and 1 with no value). Over amorphous materials of all sorts, they were 1% high and 2% for 50 bond lengths, and 1% high and 13% for 53 coordination numbers. The index did no better than predicting no change. No formation energy or thermal conductivity was compared.", "properties": {"Young's modulus": {"bar": "missed, with an error in a change of 31%, against a bar of 22% and 143% for predicting no change", "least_change_taken_as_resolved": "37%"}, "dielectric constant κ": {"bar": "missed, with an error in a change of 23%, against a bar of 15% and 40% for predicting no change", "least_change_taken_as_resolved": "27%"}, "mean bond length": {"bar": "missed, with an error in a change of 2.7% among films, against a bar of 2% and 22% for predicting no change", "least_change_taken_as_resolved": "4%"}, "mean coordination number": {"bar": "missed, with an error in a change of 13% (15% among films), against a bar of 10% and 69% for predicting no change", "least_change_taken_as_resolved": "17%"}}, "failed": {"refractive index": "an error in a change of 76%, against a bar of 3.5% and 18% for predicting no change"}}, "atoms_in_the_cell": {"B": 28, "C": 53, "Si": 19}, "density_g_per_cm3": 2.455, "youngs_modulus_gpa": 274.101, "mean_coordination": 3.82, "mean_bond_length_angstrom": 1.722, "formation_energy_ev_per_atom": 0.307, "pressure_gpa": -5.258, "bulk_modulus_gpa": 155.433, "shear_modulus_gpa": 113.632, "failures": [], "structure_from_the_learned_potential": {"cubic_cell_side_angstrom": 9.987, "positions_angstrom": {"B": [[4.305, 5.084, 5.709], [7.609, 3.673, 9.318], [4.632, 8.772, 9.155], [9.128, 4.379, 4.895], [5.163, 9.461, 3.527], [3.551, 6.191, 8.786], [0.964, 6.027, 2.23], [1.863, 6.055, 9.785], [3.567, 7.927, 5.702], [2.088, 9.598, 6.599], [8.649, 1.62, 8.87], [0.942, 7.428, 4.966], [4.548, 9.813, 7.227], [6.327, 1.903, 4.157], [1.659, 5.095, 4.162], [1.198, 1.317, 2.626], [1.867, 2.833, 2.011], [2.937, 9.168, 4.127], [3.765, 9.18, 1.532], [1.322, 8.136, 2.261], [0.539, 2.932, 3.245], [2.542, 4.388, 1.658], [8.855, 5.524, 0.537], [0.882, 1.08, 7.906], [7.114, 9.126, 7.925], [8.391, 5.972, 5.83], [1.717, 3.869, 5.732], [5.123, 1.555, 1.783]], "C": [[2.706, 4.851, 0.169], [4.302, 9.92, 4.688], [3.373, 9.282, 9.937], [5.661, 9.673, 8.377], [5.843, 4.533, 1.353], [8.218, 5.484, 4.185], [0.459, 7.424, 3.363], [2.845, 8.508, 2.658], [0.673, 3.901, 4.5], [5.923, 6.716, 9.519], [5.663, 2.535, 2.885], [8.668, 1.079, 4.176], [9.729, 1.198, 3.192], [8.447, 4.254, 6.27], [8.171, 6.812, 1.293], [3.655, 4.573, 9.048], [1.218, 4.26, 7.235], [8.429, 5.006, 9.07], [7.705, 1.104, 9.954], [2.14, 6.818, 8.423], [5.64, 6.847, 3.031], [1.112, 6.811, 0.857], [9.737, 6.963, 6.216], [6.815, 6.442, 6.376], [3.444, 3.596, 5.897], [8.161, 8.163, 8.659], [5.868, 3.926, 2.633], [2.016, 1.473, 1.428], [3.488, 6.411, 5.278], [2.427, 5.394, 2.818], [3.221, 0.71, 7.107], [4.711, 1.996, 0.328], [4.741, 7.169, 9.098], [4.749, 8.972, 5.922], [2.046, 6.101, 5.276], [6.223, 8.223, 3.635], [6.415, 3.158, 8.421], [9.793, 3.531, 1.976], [9.451, 1.883, 7.663], [9.782, 4.881, 1.647], [7.763, 9.369, 6.487], [7.387, 0.875, 3.65], [0.907, 9.509, 7.695], [0.708, 8.184, 0.684], [8.184, 2.534, 0.202], [6.308, 2.096, 5.713], [2.099, 8.648, 5.351], [9.062, 2.49, 1.292], [8.32, 0.192, 1.056], [5.865, 5.225, 5.866], [5.094, 9.979, 2.057], [9.125, 1.194, 1.829], [2.442, 1.632, 8.166]], "Si": [[1.799, 8.539, 9.132], [6.026, 1.352, 9.152], [8.042, 1.143, 6.018], [2.788, 3.478, 7.748], [6.475, 8.215, 5.587], [6.669, 3.688, 6.577], [8.813, 8.363, 0.422], [1.231, 6.099, 6.962], [9.501, 3.816, 7.645], [9.331, 8.488, 7.164], [7.389, 6.455, 8.277], [5.133, 3.723, 9.795], [3.695, 6.752, 3.276], [4.249, 1.716, 5.701], [6.375, 5.254, 3.962], [6.915, 9.614, 2.381], [6.347, 6.312, 1.326], [8.945, 6.544, 2.948], [3.078, 1.148, 9.945]]}}, "structure_relaxed_by_dft": {"cubic_cell_side_angstrom": 9.987, "positions_angstrom": {"B": [[4.334, 5.081, 5.708], [7.57, 3.684, 9.332], [4.632, 8.843, 9.192], [9.135, 4.366, 4.936], [5.117, 9.421, 3.511], [3.547, 6.191, 8.849], [1.014, 6.06, 2.233], [1.985, 6.131, 9.798], [3.564, 7.904, 5.689], [2.076, 9.601, 6.576], [8.669, 1.565, 8.925], [0.937, 7.384, 4.99], [4.531, 9.797, 7.209], [6.292, 1.935, 4.063], [1.678, 5.079, 4.145], [1.202, 1.463, 2.622], [1.966, 2.852, 1.998], [2.932, 9.123, 4.155], [3.74, 9.166, 1.545], [1.33, 8.084, 2.329], [0.6, 3.101, 3.214], [2.585, 4.416, 1.64], [8.815, 5.537, 0.517], [0.972, 1.146, 8.009], [7.101, 9.114, 7.911], [8.397, 5.963, 5.839], [1.766, 4.026, 5.716], [5.115, 1.532, 1.724]], "C": [[2.836, 4.918, 0.176], [4.284, 9.89, 4.674], [3.362, 9.296, 9.949], [5.662, 9.651, 8.363], [5.934, 4.5, 1.286], [8.215, 5.453, 4.211], [0.449, 7.401, 3.398], [2.846, 8.477, 2.673], [0.659, 3.934, 4.514], [5.942, 6.725, 9.536], [5.611, 2.527, 2.821], [8.713, 1.081, 4.094], [9.746, 1.086, 3.139], [8.476, 4.178, 6.306], [8.162, 6.838, 1.316], [3.712, 4.57, 9.017], [1.237, 4.314, 7.272], [8.414, 5.012, 9.075], [7.647, 1.139, 9.985], [2.174, 6.875, 8.4], [5.631, 6.817, 3.028], [1.183, 6.854, 0.874], [9.736, 6.97, 6.225], [6.822, 6.406, 6.386], [3.451, 3.629, 5.884], [8.142, 8.173, 8.679], [5.845, 3.908, 2.6], [2.048, 1.494, 1.426], [3.522, 6.398, 5.261], [2.444, 5.393, 2.812], [3.237, 0.703, 7.085], [4.72, 1.981, 0.287], [4.741, 7.172, 9.219], [4.749, 8.947, 5.927], [2.066, 6.026, 5.301], [6.191, 8.179, 3.638], [6.422, 3.144, 8.379], [9.682, 3.591, 2.031], [9.7, 1.996, 8.088], [9.723, 4.913, 1.621], [7.719, 9.31, 6.474], [7.353, 0.803, 3.683], [0.915, 9.572, 7.676], [0.687, 8.167, 0.649], [8.076, 2.56, 0.294], [6.189, 2.127, 5.633], [2.089, 8.597, 5.368], [8.958, 2.523, 1.373], [8.294, 0.22, 1.04], [5.879, 5.189, 5.873], [5.071, 9.957, 2.04], [9.086, 1.188, 1.814], [2.509, 1.638, 8.147]], "Si": [[1.788, 8.584, 9.099], [6.007, 1.359, 9.109], [7.594, 0.877, 5.578], [2.8, 3.508, 7.719], [6.449, 8.134, 5.595], [6.702, 3.656, 6.562], [8.8, 8.381, 0.444], [1.249, 6.121, 6.976], [9.542, 3.836, 7.718], [9.328, 8.518, 7.14], [7.418, 6.447, 8.249], [5.17, 3.701, 9.744], [3.698, 6.742, 3.289], [4.219, 1.755, 5.66], [6.383, 5.211, 3.967], [6.874, 9.561, 2.406], [6.382, 6.298, 1.372], [8.981, 6.447, 2.944], [3.09, 1.181, 9.922]]}}, "run_times": ["melt and quenches on learned NEPs in LAMMPS, and an anneal on PET-MAD-S 1.6, 6 runs (100 atoms): 4,653 to 5,185 s each on 4 vCPUs (AMD EPYC).", "r²SCAN+rVV10 relaxation in VASP, 6 runs (100 atoms): 352 to 1,090 s each on 16 vCPUs (AMD EPYC, Intel Xeon).", "r²SCAN response to a field in VASP, 3 runs (100 atoms): 1,048 to 1,353 s each on 16 vCPUs (AMD EPYC, Intel Xeon).", "r²SCAN+rVV10 force constants in VASP, 2 runs (100 atoms): 418 to 424 s each on 16 vCPUs (AMD EPYC).", "r²SCAN+rVV10 elastic constants in VASP, 6 runs (100 atoms): 593 to 921 s each on 16 vCPUs (AMD EPYC).", "HSE06 levels in VASP, 4 runs (100 atoms): 59 to 98 s each on 16 vCPUs (AMD EPYC).", "r²SCAN optical spectrum in VASP, 4 runs (100 atoms): 161 to 326 s each on 16 vCPUs (AMD EPYC).", "r²SCAN response to a field in VASP, with no result: 50 s on 16 vCPUs (AMD EPYC).", "a step, with no result: 7,325 s on 16 vCPUs (AMD EPYC)."]}